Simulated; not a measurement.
{"property": "migration barrier of a dopant or an impurity", "host": "CaF2", "host_structure": "fluorite-type", "guest": "Cr", "defect": "interstitial Cr", "charge": 1, "unpaired_electrons": 5, "choice_of_charge": "A rough first look in r²SCAN tried the charges +3, +2, +1 and 0. This one was taken as the lowest of those over part of the gap. It needn't be the stable one at a given Fermi level.", "definition": "The highest point of the lowest path that was found on which the guest can travel without end in at least one direction, counted from the defect's lowest form (a form is a relaxed local minimum), at a fixed charge and spin. As for diffusion in equilibrium, the path needn't pass through that form, though a guest that starts there has to get out of it first. The guest may take a host atom's site while that atom stays beside it (within 3.3 Å for the lowest form, unless the path has a lower one, and about 4.7 Å on the way, or 0.3 Å more in the larger cell). It leaves out the energy to form the defect, and any trapping at others.", "method": "Plane-wave PAW DFT in our DFT code, on the host's r²SCAN lattice, with the supercell fixed and all atoms free. Forms were relaxed from many starts and joined by climbing-image elastic bands, in r²SCAN at 420 eV, in 81 sites with one mean-value k-point. The search then went on from its low forms and hops in 324 sites with the Γ point. In all it took 64 relaxations and 30 bands in r²SCAN. r²SCAN's barrier is from single points on the deciding structures, at 520 eV with one mean-value k-point. HSE06's adds to each of those the change from r²SCAN to HSE06 in the 81-site cell, where both relaxed the forms and the bands. HSE06 had no search of its own. The number of unpaired electrons was held, and a path on which it changes could be lower. A charged cell has a uniform background, and no correction, which would nearly cancel in a barrier. There is no zero-point, thermal, spin–orbit or added dispersion term.", "known_errors": "Against measured barriers of interstitials, r²SCAN missed 13 in covalent semiconductors, mostly silicon, by 0.11 eV on average (at worst 0.75 too low); 5 of H, Li and He in TiO₂, SnO₂ and In₂O₃ by 0.42 eV on average (at worst 1.15 too low); and 10 loosely measured ones, most in nitrides, by 0.43 eV on average (at worst 1.15 too low). HSE06 did about as well. None was of a halogen or in HfO₂, ZrO₂ or Al₂O₃, and a measured barrier can include trapping or be along a harder direction. The search can miss a lower form or path. A second one, with other random starts and twice the effort, moved 3 of 97 barriers by over 0.1 eV. VASP, on the same structures, came within 0.02 eV of 18 r²SCAN barriers of closed-shell defects in hosts with a gap, on average, and 0.11 at worst.", "doubts": ["Some of these results are doubtful; see the notes after them."], "migration_barrier_eV": {"r2SCAN": 1.55, "HSE06": 1.61}, "r2SCAN_barrier_is_for_travel": "in all three dimensions", "directions": {"about": "These are r²SCAN's as relaxed, and those by extent count from form A. Directions and planes are in the conventional cell, and stand for their equivalents, which together may span more dimensions than one path does. All but the lowest had a lighter search, and so are upper bounds.", "r2SCAN_barriers_by_extent_of_travel_eV": {"in all three dimensions": 1.55}}, "path": {"about": "Structures and energies here are r²SCAN's as relaxed, before the final single points, and energies count from form A. A letter stands for all of a form's copies by symmetry, and a hop may be taken either way. Up to five of the lowest forms are listed, with those on the path. Other atoms than those named may lie well off their sites.", "forms": {"A": {"r2SCAN_energy_eV": 0.0, "is": "Cr between the sites. Nearest to the guest are 8 F at 2.34 Å and 6 Ca at 2.89 Å."}, "B": {"r2SCAN_energy_eV": 1.25, "is": "Cr 0.7 Å from a site of Ca, with a displaced Ca atom 3.1 Å from it. Nearest to the guest are 2 F at 2.07 Å and 2 F at 2.29 Å."}}, "hops": [{"hop": 1, "between": ["A", "A"], "largest_moves": "Cr by 3.8 Å", "r2SCAN_energies_along_it_eV": [0.0, 0.21, 0.73, 1.26, 1.55, 1.37, 1.03, 0.44, 0.12, 0.0], "is_the_highest": true, "its_moments_or_occupations_change_on_the_way": true}], "a_sequence_of_hops_that_repeats": [1], "at_the_highest_saddle": "Nearest to the guest are 2 F at 1.90 to 1.94 Å."}, "r2SCAN_as_relaxed_by_sites_in_the_supercell_eV": {"81": 1.86, "324": 1.55, "81, for the larger cell's form and saddle": 1.86}, "structures": {"about": "The cells are the host's r²SCAN ones. The atoms are those within 4.5 Å of the guest, in Å from it, as r²SCAN relaxed them. The saddle needn't lie beside the lowest form.", "space_group": "Fm-3m (225)", "conventional_cell_ang": [[5.439, 0.0, 0.0], [0.0, 5.439, 0.0], [0.0, 0.0, 5.439]], "supercell_ang": [[0.0, 0.0, 16.316], [16.316, 0.0, 0.0], [0.0, 16.316, 0.0]], "lowest_form": ["Cr 0.00 0.00 0.00", "F 1.35 -1.35 -1.35", "F 1.35 -1.35 1.35", "F -1.35 -1.35 1.35", "F -1.35 1.35 1.35", "F 1.35 1.35 1.35", "F 1.35 1.35 -1.35", "F -1.35 -1.35 -1.35", "F -1.35 1.35 -1.35", "Ca 0.00 0.00 2.89", "Ca 2.89 0.00 0.00", "Ca 0.00 -2.89 0.00", "Ca 0.00 2.89 0.00", "Ca -2.89 0.00 0.00", "Ca 0.00 0.00 -2.89"], "highest_saddle": ["Cr 0.00 0.00 0.00", "F 0.62 0.62 -1.69", "F -0.28 -0.28 1.89", "F -0.07 -2.24 -0.97", "F -2.24 -0.06 -0.97", "Ca -1.76 -1.76 0.57", "Ca 1.84 1.84 0.26", "F 2.97 0.19 -0.99", "F 0.19 2.97 -0.99", "F 2.64 0.21 1.71", "F 0.21 2.64 1.71", "Ca 1.50 -1.29 -2.56", "Ca -1.29 1.50 -2.56", "F -0.09 -2.83 1.69", "F -2.83 -0.09 1.69", "Ca 1.42 -1.31 3.11", "Ca -1.31 1.42 3.11", "F 2.70 -2.60 -1.06", "F -2.60 2.71 -1.06", "F 0.03 0.03 -3.96", "F 2.72 -2.58 1.68", "F -2.58 2.72 1.68", "F -2.82 -2.82 -1.02", "Ca 1.41 -3.99 0.35", "Ca -3.99 1.41 0.35", "Ca 4.13 -1.26 0.32", "Ca -1.26 4.14 0.32", "F 3.00 3.00 -1.15", "F 0.07 0.07 4.44"]}, "notes_on_the_results": {"doubts": ["r²SCAN's barrier changed by -0.31 eV from the smaller supercell to the larger, so it may not be converged in the cell's size."]}, "warnings_in_any_run_including_those_set_aside": {"cutoff_below_recommended": "The cutoff of 420 eV is below the recommended 500 eV.", "neb_electronic_states": "The barrier may be based on energies from two different electronic states.", "changed_spin": "The magnetic moment of an atom or the cell changed by 0.3 Bohr magnetons between two SCF runs.", "neb_end_point": "The last end point is at least 1.307 eV higher than another geometry on the same side of the energy maximum, so the barrier from this end point is underestimated.", "changed_orbitals": "An atom's p, d or f electrons moved to other orbitals or atoms between two SCF runs."}, "run_times": ["a first look at one charge, with several r²SCAN relaxations side by side, in our DFT code (82 atoms): 383 s on 16 vCPUs (AMD EPYC).", "a stretch of the search, which is many r²SCAN relaxations and elastic bands, in our DFT code, 2 runs (82 atoms): 401 to 6,020 s each on 16 vCPUs (AMD EPYC).", "r²SCAN single point, in our DFT code, 3 runs (82 atoms): 31 to 39 s each on 16 vCPUs (AMD EPYC).", "a stretch of the search, which is many r²SCAN relaxations and elastic bands, in our DFT code (325 atoms): 2,059 s on 32 vCPUs (AMD EPYC).", "r²SCAN single point, at the higher cutoff and on the finer mesh, in our DFT code, 2 runs (325 atoms): 356 to 375 s each on 16 vCPUs (AMD EPYC).", "relaxations in r²SCAN and then in HSE06, in our DFT code (82 atoms): 158 s on 16 vCPUs (AMD EPYC).", "elastic bands in r²SCAN and then in HSE06, with their ends' relaxations, in our DFT code (82 atoms): 847 s on 16 vCPUs (AMD EPYC).", "HSE06 single point, in our DFT code (82 atoms): 110 s on 16 vCPUs (AMD EPYC)."]}